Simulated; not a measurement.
{"formula": "Sr2AgAu6Zn", "space_group": "C2/m", "property": "optical response and colour of a metal", "method": {"name": "r²SCAN", "program": "dft", "known_error": "In our tests on 21 metals, its reflectance near 633 nm missed the measured one by 4 percentage points in the median, but by 19 to 28 in copper, TiN and AuAl₂, and in an earlier test by 38 in VN."}, "notes": ["The spectrum is that of independent particles, without local fields or spin–orbit coupling. The free electrons' damping isn't calculated, but taken as 0.1 eV. The transitions between bands are smeared by 0.1 eV, and their lifetimes, which would smooth peaks and dips, are left out.", "A reflectance is a flat surface's at normal incidence, and the colour is that of its mirror reflection in daylight. They and ε are means over polarisations. The film is free-standing and has that mean ε, and the sunlight is AM1.5G. The sphere is far smaller than the wavelength, and a value for a range is a mean over photon energy. The dip is the lowest clear local minimum from 390 to 750 nm, and its place is only rough.", "r²SCAN puts the filled d bands of Au too high, so any transitions from them begin too low, in a true metal by some tenths of an eV.", "The lowest plasmon is taken as the first energy at which ε₁ rises through zero with an ε₂ under 2, or under 5 if that zero is sharp."], "values": {"unscreened_plasma_energy_of_free_electrons_eV": 4.16, "least_unscreened_plasma_energy_over_polarisations_eV": 3.41, "polarisation_of_plasmon_and_onset": "in the direction in which the crystal conducts best", "lowest_plasmon_eV": null, "interband_onset_eV": null, "reflectance_percent": {"450 nm": 56, "550 nm": 63, "633 nm": 61, "650 nm": 60}, "permittivity_at_633_nm": {"ε1": -7.5, "ε2": 19}, "dip_in_reflectance": {"wavelength_nm": 740, "reflectance_percent": 58}, "interband_ε2": {"0.5 eV": 57, "0.75 eV": 34, "1 eV": 24, "1.25 eV": 24, "1.5 eV": 20, "2 eV": 18, "3 eV": 6.2, "5 eV": 4.5}, "plasmonic_quality_−ε1/ε2_at_633_nm": 0.4, "colour_CIELAB": {"L*": 83, "a*": -4, "b*": 6, "C*": 7}, "sunlight_absorbed_by_an_opaque_piece_percent": 38, "daylight_through_a_10_nm_film_percent": 30, "width_of_hyperbolic_range_eV": 0.0, "absorption_of_a_small_sphere_in_water_um2_per_um3": {"400 to 700 nm": 27, "700 to 1350 nm": 6.2}, "mean_interband_ε2_from_800_to_2500_nm": 29}, "structure": {"cell": {"a": 12.783, "b": 5.495, "c": 9.096, "beta": 132.5}, "sites": [["Sr", "4i", 0.2608, 0, 0.8072], ["Ag", "2a", 0, 0, 0], ["Au", "4i", 0.2512, 0, 0.3959], ["Au", "8j", -0.0027, 0.249, 0.7359], ["Zn", "2d", 0, 0.5, 0.5]], "relaxed_in": "r²SCAN", "starting_structure": "a calculated one from the Alexandria database"}, "ground_state": {"method": "r²SCAN", "program": "dft", "energy_above_hull_meV_per_atom": 89, "magnetic_order": "none"}, "notes_on_the_results": {"notes": ["The free electrons' plasma energy is 4.16 eV (4.9 along b, 4.0 at 15° from c and 3.4 at 58° from a). The plasmon is given for light polarised in the direction in which the crystal conducts best. That polarisation's ε₁ first rises through zero at 7.39 eV, but with an ε₂ of 2.0 that is too damped to count as a plasmon. With such a loss a zero counts only if its width is under a fifth of its energy, and this one's width is 3.54 eV. That polarisation has no plasmon up to 22 eV.", "For light polarised in the direction in which the crystal conducts best, the ε₂ of the transitions between bands is already over 1 at 0.3 eV, the lowest energy that is looked at, so no onset is given.", "At 633 nm, by axis, ε is −11 + 20i along b, −7.8 + 23i nearly perpendicular to the bc plane and −4.1 + 14i at 5° from c. Depending on the polarisation, the reflectance runs from 54 to 66%, a contrast of 11 points by the unrounded values.", "The absorption of a small sphere of it in water has no strong, clear peak between 0.5 and 5 eV, but rises to 85 μm² per μm³ by 5 eV. The sphere's plasmon needs ε₁ near −3.5 and a small ε₂.", "From 4.71 eV to 5.69 eV, ε₁ is negative for one polarisation and positive for another, and that is the widest of several such stretches. But to count as hyperbolic it has to be larger in size than ε₂ in both, and no such range is 0.05 eV wide. Within that stretch it comes nearest at 5.36 eV, where ε is −1.3 + 3.7i nearly perpendicular to the bc plane and 0.27 + 4.3i at 8° from c."]}, "run_times": {"this_property": ["r²SCAN single point with independent-particle optics (10 atoms, 256 k-points, 128-point k-mesh for the optics, 160 bands, k·p interpolation between the k-points): 59 s on 16 vCPUs (Intel Xeon)."]}}